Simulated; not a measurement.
{"formula": "HfZr3Ru4", "space_group": "Pmmm", "property": "plasma frequency and Fermi velocity", "method": {"name": "r²SCAN", "program": "The DFT code and BoltzTraP2 26.3.1", "known_error": "In our tests on 28 metals, its plasma frequencies missed the measured ones by 13% in the median and were mostly too high, most of all in the magnets Fe and FeSn, at 1.7 and 2.6 times the measured."}, "notes": ["BoltzTraP2 interpolated the bands from 632 irreducible k-points. The sums over the Fermi surface are at 300 K, without spin–orbit coupling. The plasma frequency is Drude's, unscreened. All electrons are taken to have one mean free path λ, which isn't calculated. Correlations that make electrons heavier are left out."], "values": {"plasma_frequency_eV": 4.63, "rms_fermi_velocity_1e5_m_per_s": 8.0, "resistivity_times_mean_free_path_1e-16_ohm_m2": 18.7, "lowest_plasma_frequency_eV": 4.55, "highest_plasma_frequency_eV": 4.69, "resistivity_times_mean_free_path_along_best_axis_1e-16_ohm_m2": 18.3, "resistivity_times_mean_free_path_along_worst_axis_1e-16_ohm_m2": 19.4}, "structure": {"cell": {"a": 3.253, "b": 4.596, "c": 9.202}, "sites": [["Hf", "1a", 0, 0, 0], ["Zr", "1c", 0, 0, 0.5], ["Zr", "2r", 0, 0.5, 0.249], ["Ru", "1f", 0.5, 0.5, 0], ["Ru", "1h", 0.5, 0.5, 0.5], ["Ru", "2s", 0.5, 0, 0.2482]], "relaxed_in": "r²SCAN", "starting_structure": "a calculated one from the Alexandria database"}, "ground_state": {"method": "r²SCAN", "program": "dft", "energy_above_hull_meV_per_atom": 1, "magnetic_order": "none"}, "notes_on_the_results": {"notes": ["The plasma frequency is 4.69 eV along a, 4.66 along b and 4.55 along c, with a root mean square of 4.63. On their own k-mesh, these sums have 0.22 states per eV and atom at the Fermi level.", "The resistivity times λ is 18.3 × 10⁻¹⁶ Ω m² along a, 18.6 along b and 19.4 along c, with a harmonic mean of 18.7."]}, "run_times": {"this_property": ["r²SCAN single point with band energies (8 atoms, 324 k-points, bands at 107 k-points): 33 s on 4 vCPUs (Intel Xeon).", "r²SCAN single point with band energies, 4 runs (8 atoms, 324 k-points): from 14 s (bands at 320 k-points) to 18 s (bands at 249 k-points) on 16 vCPUs (Intel Xeon), summing to 60 s.", "BoltzTraP2, band interpolation and Boltzmann transport, 3 runs (8 atoms, 8 bands): from 8 s (632 irreducible k-points) to 11 s (249 irreducible k-points) on 4 vCPUs (AMD EPYC), summing to 29 s.", "Together these used 20 vCPU-minutes."]}}